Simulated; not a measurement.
{"property": "capture of carriers at a defect's level", "host": "α-Al₂O₃", "formula": "Al2O3", "space_group": "R-3c", "defect": "N on a site of O", "symbol": "N_O", "level": "(+1/0)", "series": ["Capture at the levels of N_O in α-Al₂O₃", "Capture at the (+1/0) level of N_O in α-Al₂O₃, alone and with a neighbouring defect", "Capture at the (+1/0) level of defects on a site of O in α-Al₂O₃", "Capture at the (+1/0) level of N on an anion's site, in several hosts"], "method": "Every value is calculated by DFT, and not measured, in our plane-wave PAW DFT code. Each is under its method's name: the screened hybrid HSE06; DD-r²SCAN, which is r²SCAN with a share of 1/ε∞ = 0.322 of unscreened exact exchange; the middle-range hybrid HISS; or plain r²SCAN, whose gap is too narrow. The cell has 190 sites, on r²SCAN's lattice, with one mean-value k-point and smooth cutoffs centred on 510 eV (HSE06 and HISS) and 540 eV (DD-r²SCAN and r²SCAN). Each charge's start came from a search of many sites, shapes and spins in r²SCAN and HSE06, on an earlier build. HSE06 relaxed those starts. To find two states that a downhill path joins, one charge's structure is then given the other charge and relaxed. Each method relaxed both states at those spins, and followed each along the line through the minima, with closed shells kept unpolarised. Lower electronic states were searched for at both minima's structures, and not at the other points. The points take a looser SCF tolerance than the default, which moved a test's energy by under 0.2 meV. Where the carrier leaves its orbital on the defect, the difference of the two curves is extended as a straight line. Levels have Kumagai and Oba's correction (Phys. Rev. B 89, 195205), and count from that method's own band edges. The ions beyond the cell are added, as a second vibration that a point charge displaces, to the relaxation energies, Huang–Rhys factors, light, barriers and cross-sections. Cross-sections follow Alkauskas, Yan and Van de Walle (Phys. Rev. B 90, 075202), on each method's anharmonic curves. All take HSE06's electron–phonon coupling with the bands within 26 meV of the edge, uncorrected for the cell's charge, and a point charge's Sommerfeld factor at HSE06's harmonic mean mass. That analysis is by our own code. There is no spin–orbit coupling, dispersion term, vibrational entropy or narrowing of the gap by vibrations.", "lab_check": {"result": "This kind missed most of the marks that were set before it was compared with measurements. Only its levels passed. The figures are HSE06's, mostly for Si, Ge and GaN, and no gate oxide or silicon nitride was checked.", "levels": "Passed in HSE06 and DD-r²SCAN, and missed in the other two. 55 of 57 were found, and missed by 0.13 eV on average (10% of the gap), and by up to 0.67. DD-r²SCAN's missed by 0.13, HISS's by 0.18 and r²SCAN's by 0.28. Differences within a host missed by 0.14 eV, which is 90% of their mean size, though those over 0.2 eV had the right sign in 93% of pairs. The only three in oxides (Ga₂O₃ and ZnO) were all about 0.4 eV too shallow (34 to 71% of their depth). HSE06's gaps of GaN and AlN are 8% too narrow, and the other hybrids' 5 to 16% too wide. Oxides' gaps may be further off.", "relaxation_energies": "Missed. 20 were too large by 0.17 eV on average (53% of the measured mean), as an offset and not a factor, and the other hybrids' were larger still. In GaN about 0.07 eV of that comes from how the measured ones are defined. Changes within a host were good to 28%, and those over 0.1 eV had the right sign in 96% of pairs. Ten phonon energies were 37% too low, largely as they leave out the ions beyond the cell.", "light": "Missed. All 16 energies were too low, by 0.45 eV on average (17%; DD-r²SCAN's missed by 12% and HISS's by 11%) and by up to 1.3 in ZnO, though changes over 0.2 eV within a host all had the right sign. Ten widths in GaN were within 11% on average, but their order was unreliable.", "cross_sections": "Missed badly. 30 of 44 got a value. The 16 that release under three times their relaxation energy were off by a median factor of 10, and by up to 10⁵. The other 14 were off by a median factor of about 6,000, and by up to 10¹⁰ or more, nearly all too low, as were all 7 at attractive centres.", "barriers": "Missed. The cross-sections' own had a value for only 11, which missed by 0.02 eV on average, or as much as their size. Of the 16 classical barriers on the curves, 8 were under 0.1 eV, and the rest were 0.12 to 2.3 eV. So a high barrier or a small cross-section here doesn't show that the real capture is slow."}, "known_error": "A random sample, of 69 levels of 25 defects, was repeated in HSE06 in a cell about twice as large, at one k-point. In gaps over 2 eV the levels moved by 0.3% of the gap on average, the relaxation energies by 1.5% of their mean and the barriers by 5% of theirs. In narrower gaps those were 1.3%, 7% and 27%, the last mostly in a few cases. Cross-sections typically moved under twofold, but at worst by over 10⁵ (in Ge). By the later, fuller set of those repeats, about one in nine distances between the minima, and one in seven Huang–Rhys factors, moved by 10% or more. Searching 26 crossings in all coordinates changed their barriers by about 20% of their mean, and lowered 5 by over 0.1 eV. In a small cell, VASP's HSE06 repeated 172 sums of the two relaxation energies to 0.3% of their mean in the wider gaps, and to 0.5% in the narrower. In one more it ended in another electronic state, and was 55% higher. A barrier that rests on an extended curve is rough. Searching 61 defects again, with three times the random moves, found a lower state at 7 of their 183 stable charges (4%).", "definitions": "Q is the mass-weighted distance along the straight line from the higher charge's minimum (x = 0) to the lower's (x = 1). A charge's relaxation energy is its energy at the other's structure above its own minimum. Its phonon energy is from the cell's curvature along Q about that minimum, and its Huang–Rhys factor counts the phonons in its relaxation. A barrier on the curves is the least classical energy at which the two states meet, with the carrier at its band's edge. Tunnelling or a crossing off the line can make a real activation energy far lower, and a repulsive centre's field adds to it. Marcus's is (released − λ)²/4λ, for the mean relaxation energy λ, where the two are within twofold. A capture is inverted if it releases more than the final charge's relaxation energy. Light's energies are vertical ones, between the level and that band's edge. They're given where they lie in the gap and both charges keep the carrier on the defect, and don't show that it glows. A width is at half height, for a Gaussian. It takes one vibration along the line for all those in the cell, and so is narrower than they would give wherever soft and stiff ones both take part. A cross-section is for direct capture by many phonons alone, into one final structure, and is the coefficient over √(3kT/m), with the density-of-states mass. It leaves out capture through excited or hydrogen-like states, other vibrations, Auger capture and light, so a real one can be far larger. The carrier is taken to be in its band, though many oxides trap holes by themselves. A host's atom between the sites, with an empty site beside it, has sometimes just swung aside by about 1 Å, with its bonds whole. A small v is a vacancy.", "notes_with_values_in_HSE06_unless_they_name_another_method": ["Some of these results are doubtful; see the notes after them."], "band_gap_eV": {"HSE06": 8.11, "DD-r²SCAN": 10.15, "HISS": 9.45, "r²SCAN": 7.15}, "level_above_valence_band_eV": {"HSE06": 1.27, "DD-r²SCAN": 2.03, "HISS": 1.73, "r²SCAN": 0.31}, "distance_between_the_minima_u½Å": {"HSE06": 3.87, "DD-r²SCAN": 3.89, "HISS": 3.95, "r²SCAN": 3.68}, "longest_move_of_an_atom_Å": {"HSE06": 0.73, "DD-r²SCAN": 0.73, "HISS": 0.75, "r²SCAN": 0.69}, "part_of_each_relaxation_energy_from_ions_beyond_the_cell_eV": 0.39, "states": [{"charge": 1, "net_spin_μB": 0, "structure_in_HSE06": "One N lies 0.38 Å from a 4-fold site of O, with 1 O at 1.61 Å and 4 Al at 1.92 to 2.26 Å. Of the host's other atoms, these have drawn apart: O–Al from 1.97 to 2.89 Å.", "relaxation_energy_eV": {"HSE06": 1.86, "DD-r²SCAN": 2.14, "HISS": 2.24, "r²SCAN": 1.14}, "phonon_energy_meV": {"HSE06": 69, "DD-r²SCAN": 71, "HISS": 76, "r²SCAN": 57}, "Huang_Rhys_factor": {"HSE06": 25.0, "DD-r²SCAN": 28.0, "HISS": 28.0, "r²SCAN": 17.0}}, {"charge": 0, "net_spin_μB": 1, "structure_in_HSE06": "One N lies on a 4-fold site of O, with 4 Al at 1.89 to 2.02 Å.", "relaxation_energy_eV": {"HSE06": 5.08, "DD-r²SCAN": 5.49, "HISS": 5.73, "r²SCAN": 4.54}, "phonon_energy_meV": {"HSE06": 53, "DD-r²SCAN": 54, "HISS": 55, "r²SCAN": 52}, "Huang_Rhys_factor": {"HSE06": 92.0, "DD-r²SCAN": 97.0, "HISS": 100.0, "r²SCAN": 83.0}}], "electron_capture": {"reaction": "N_O(+1) + e⁻ → N_O(0)", "centre": "attractive", "energy_released_eV": {"HSE06": 6.84, "DD-r²SCAN": 8.12, "HISS": 7.71, "r²SCAN": 6.84}, "barrier_rests_on_an_extended_curve_in": "HSE06, DD-r²SCAN, HISS and r²SCAN", "barrier_on_the_curves_eV": {"r²SCAN": "0.3 to 0.6, by where the extension begins"}, "emitted_light_eV": {"HSE06": 1.76, "DD-r²SCAN": 2.63, "HISS": 1.98, "r²SCAN": 2.3}, "its_width_at_0_K_eV": {"HSE06": 1.27, "DD-r²SCAN": 1.37, "HISS": 1.34, "r²SCAN": 1.33}, "doubts_on_the_cross_section": "In HSE06, DD-r²SCAN and HISS the curves cross close to the minimum at which the coupling was taken, where a coupling that is linear in the move vanishes, so the cross-section may be off tenfold or more, mostly by being too small. An attractive centre often captures much faster through its hydrogen-like states.", "direct_multiphonon_cross_section_at_300_K_cm²": {"HSE06": 2.9e-15, "DD-r²SCAN": 9.3e-17, "HISS": 1.5e-15}, "its_range_among_the_hybrids_in_decades": 1.5, "in_HSE06": {"coupling_eV_per_u½Å": 0.44, "coupling_taken_at": "N_O(+1)", "Sommerfeld_factor_at_300_K": 10.0, "coefficient_at_300_K_cm³_per_s": 5.5e-08, "cross_section_cm²": {"150 K": 4e-15, "450 K": 3.3e-15}, "its_activation_energy_near_300_K_eV": 0.0}}, "hole_capture": {"reaction": "N_O(0) + h⁺ → N_O(+1)", "centre": "neutral", "energy_released_eV": {"HSE06": 1.27, "DD-r²SCAN": 2.03, "HISS": 1.73, "r²SCAN": 0.31}, "barrier_on_the_curves_eV": {"DD-r²SCAN": 0.01}, "absorbed_light_that_frees_the_carrier_eV": {"HSE06": 6.36, "DD-r²SCAN": 7.52, "HISS": 7.46, "r²SCAN": 4.86}, "doubts_on_the_cross_section": "A value over 2.0e-14 cm² passes what s-wave scattering allows at 300 K, so it only shows that the capture is very fast.", "direct_multiphonon_cross_section_at_300_K_cm²": {"HSE06": 5.8e-16, "DD-r²SCAN": 2.7e-14, "HISS": 2.7e-15, "r²SCAN": 1.5e-19}, "its_range_among_the_hybrids_in_decades": 1.7, "in_HSE06": {"coupling_eV_per_u½Å": 0.024, "coupling_taken_at": "N_O(+1)", "Sommerfeld_factor_at_300_K": 1.0, "coefficient_at_300_K_cm³_per_s": 4.6e-09, "cross_section_cm²": {"150 K": 3.7e-16, "450 K": 1e-15}, "its_activation_energy_near_300_K_eV": 0.03}}, "agreement_between_methods": {"the_level_lies": {"in the gap's lower half": "HSE06, DD-r²SCAN, HISS and r²SCAN"}, "the_lower_barrier_on_the_curves_is": {"the hole's": "HSE06, DD-r²SCAN and HISS"}, "the_electron's_capture_is": {"inverted": "HSE06, DD-r²SCAN, HISS and r²SCAN"}, "the_hole's_capture_is": {"not inverted": "HSE06, DD-r²SCAN, HISS and r²SCAN"}, "range_of_λ_among_the_hybrids_as_percent_of_its_mean": 14}, "atoms_in_HSE06": {"orbital_that_takes_the_carrier": "By Löwdin's projections at x = 0.43 and one k-point, which can make like atoms differ, it has 60% on N1 (mostly p) and 23% on O1 (mostly p), and 1% on the half of the atoms that is furthest from the defect.", "bonds_and_near_distances_that_change_most_Å_from_+1_to_0": ["O1–N1 1.606 → 2.685", "O1–Al7 2.892 → 2.017", "Al4–N1 2.258 → 2.021", "Al6–O1 2.002 → 1.862", "Al5–O1 2.098 → 1.965", "O2–Al2 1.816 → 1.934"], "columns": "atom | place at x = 0, in Å from the defect's middle | move to x = 1, in Å | moments at x = 0 and 1, in μB | Bader charges likewise", "nearest_atoms": ["N1 | 0.00 0.00 0.00 | -0.21 -0.12 0.30 | 0.00 0.70 | -1.38 -1.72", "O1 | 0.97 0.09 -1.27 | 0.45 -0.14 -0.56 | 0.00 0.04 | -1.20 -1.71", "Al1 | 0.58 1.42 1.16 | -0.04 -0.04 0.03 | 0.00 0.03 | 2.58 2.57", "Al2 | 0.41 -1.63 -1.01 | 0.10 0.16 -0.02 | 0.00 0.03 | 2.58 2.58", "Al3 | -1.87 0.00 -0.63 | -0.01 -0.02 0.04 | 0.00 0.03 | 2.57 2.57", "Al4 | 0.64 -1.42 1.63 | -0.04 0.02 -0.01 | 0.00 0.03 | 2.58 2.58", "O2 | -0.18 -2.74 0.30 | 0.00 0.03 -0.01 | 0.00 0.00 | -1.73 -1.73", "Al5 | 2.90 -0.05 -0.45 | 0.01 0.01 -0.09 | 0.00 0.00 | 2.59 2.59", "O3 | -1.06 -1.48 2.38 | -0.03 -0.02 0.04 | 0.00 0.04 | -1.72 -1.71", "Al6 | 0.44 1.40 -2.69 | 0.09 -0.06 -0.01 | 0.00 0.00 | 2.58 2.59", "Al7 | 3.04 -0.04 -3.29 | -0.12 0.00 0.10 | 0.00 0.00 | 2.58 2.59"]}, "curves_in_HSE06": {"columns": "x | Q in u½Å | the cell's energy in eV above its own minimum, of N_O(+1) | of N_O(0). Brackets mark a point that the curve leaves out, as one charge's electrons are changing their state there or before it, and a dash one that wasn't obtained.", "points": ["-0.39 | -1.50 | 2.684 | –", "-0.31 | -1.22 | 1.466 | –", "-0.23 | -0.89 | 0.632 | (7.058)", "-0.17 | -0.66 | 0.307 | (6.506)", "0.00 | 0.00 | 0.000 | 4.689", "0.14 | 0.55 | 0.114 | 3.231", "0.29 | 1.11 | 0.351 | 2.128", "0.43 | 1.66 | 0.619 | 1.329", "0.57 | 2.21 | 0.870 | 0.752", "0.71 | 2.76 | 1.085 | 0.345", "0.86 | 3.32 | 1.272 | 0.091", "1.00 | 3.87 | 1.468 | 0.000", "1.18 | 4.57 | 1.841 | 0.178", "1.32 | 5.12 | 2.383 | 0.650", "1.45 | 5.62 | 3.221 | 1.463", "1.57 | 6.07 | 4.439 | 2.677"]}, "host_crystal": {"primitive_cell_Å": ["-4.7596 0.0000 0.0000", "2.3798 -4.1219 0.0000", "-2.3798 1.3740 4.3321"], "supercell_matrix": [[-2, -3, -1], [0, 2, -1], [3, 0, -1]], "nearest_image_Å": 12.7, "means_over_directions_in_r²SCAN": {"optical_permittivity": 3.1, "static_permittivity": 10.1, "mean_longitudinal_optical_phonon_meV": 108}, "masses_of_one_band_and_valley_in_HSE06": {"electron": {"density_of_states": 0.38, "harmonic_mean": 0.38}, "hole": {"density_of_states": 2.1, "harmonic_mean": 0.9}}}, "notes_on_the_results": {"notes_with_values_in_HSE06_unless_they_name_another_method": ["In the search for starts N_O(+1) had another spin within 0.1 eV, so its spin is undecided.", "In r²SCAN the search's lowest N_O(+1) had a net spin of 2 μB, but that method's values here are at HSE06's spin.", "At the other charge's structure N_O(+1) has a lower electronic state than the one whose values are given: by 0.52 eV in HSE06 (net spin 2 μB), 0.81 eV in DD-r²SCAN (net spin 2 μB), 0.71 eV in HISS (net spin 2 μB) and 0.45 eV in r²SCAN (net spin 2 μB).", "In HSE06, DD-r²SCAN, HISS and r²SCAN an atom moves by over 0.6 Å, so one straight vibration describes the change only roughly."]}, "run_times": ["HSE06 relaxation and search for lower electronic states in our DFT code, 3 runs (190 atoms): 20 to 29 s each on one H200.", "HSE06 in our DFT code: both charges' relaxations, the points of both curves, and the searches for lower electronic states (190 atoms): 219 s on one H200.", "HSE06 relaxation of the perfect supercell, and band edges in the primitive cell, in our DFT code (190 atoms): 22 s on one H200.", "HSE06 electron–phonon couplings with the band edges in our DFT code (190 atoms): 107 s on one H100.", "DD-r²SCAN in our DFT code: both charges' relaxations, the points of both curves, and the searches for lower electronic states (190 atoms): 296 s on one H200.", "DD-r²SCAN relaxation of the perfect supercell, and band edges in the primitive cell, in our DFT code (190 atoms): 14 s on one H200.", "HISS in our DFT code: both charges' relaxations, the points of both curves, and the searches for lower electronic states (190 atoms): 242 s on one H100.", "HISS relaxation of the perfect supercell, and band edges in the primitive cell, in our DFT code (190 atoms): 28 s on one H200.", "r²SCAN in our DFT code: both charges' relaxations, the points of both curves, and the searches for lower electronic states (190 atoms): 355 s on 32 vCPUs (AMD EPYC).", "r²SCAN relaxation of the perfect supercell, and band edges in the primitive cell, in our DFT code (190 atoms): 12 s on 32 vCPUs (AMD EPYC)."]}